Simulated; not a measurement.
{"material": "amorphous In₆₅Zn₃₅ oxide", "nominal_atomic_percent": {"In": 27.96, "O": 56.99, "Zn": 15.05}, "how_its_cells_were_made": "The learned potential PET-MAD-S 1.6 cooled 6 melts of about 100 atoms (starting temperature 3100 to 3600 K) at 68 to 80 K/ps, with its pressure corrected to DFT's, to 45% of their starting temperature, and then to 300 K in a few ps. VASP, in r²SCAN+rVV10 without spin, then relaxed each glass's atoms and volume at 0 K. Springs kept the hot anions from pairing. So fast a quench leaves more disorder than a real glass has, and the composition may really crystallise or unmix.", "cell": "Number 4 of 6. One cell's values scatter about the glass's.", "atoms_in_the_cell": {"In": 28, "O": 57, "Zn": 15}, "structure": {"method": "A learned potential's quench, last relaxed in r²SCAN+rVV10 by our DFT code.", "cubic_cell_side_angstrom": 10.975, "positions_angstrom": {"In": [[0.38, 8.5, 7.22], [7.52, 3.54, 2.43], [5.18, 8.93, 7.01], [2.48, 0.97, 6.57], [6.82, 9.03, 2.67], [7.88, 8.21, 5.57], [0.62, 6.34, 9.52], [10.49, 5.5, 6.38], [9.54, 6.71, 1.44], [2.98, 9.29, 9.36], [4.5, 6.77, 4.07], [5.31, 3.61, 5.28], [6.15, 6.44, 0.76], [2.96, 6.33, 7.05], [2.11, 6.9, 1.69], [10.23, 2.46, 5.22], [8.59, 0.48, 10.81], [3.6, 9.6, 1.57], [3.85, 1.11, 3.26], [9.98, 10.51, 4.99], [0.13, 0.76, 8.86], [3.24, 3.68, 8.81], [0.92, 3.63, 0.19], [4.18, 3.92, 1.82], [8.09, 10.62, 7.81], [6.43, 5.68, 8.2], [7.82, 2.78, 7.39], [6.08, 9.63, 10.31]], "O": [[1.57, 4.91, 8.09], [6.55, 1.9, 3.66], [8.5, 9.45, 3.96], [7.65, 2.16, 0.74], [10.31, 7.67, 10.76], [3.97, 5.95, 2.15], [5.97, 1.99, 6.55], [9.03, 4.71, 1.35], [1.08, 6.77, 5.96], [8.62, 1.17, 6.05], [7.46, 6.33, 10.0], [3.06, 0.1, 4.85], [2.0, 7.64, 8.44], [3.68, 10.64, 7.7], [4.63, 2.3, 9.44], [8.98, 3.78, 4.0], [4.9, 8.46, 9.01], [9.75, 3.65, 7.0], [3.7, 3.12, 3.81], [2.4, 0.44, 1.84], [6.97, 4.57, 6.42], [8.25, 9.46, 9.6], [6.19, 7.85, 4.3], [0.56, 3.0, 2.04], [3.19, 2.9, 6.71], [9.12, 1.28, 8.88], [0.42, 1.06, 6.71], [1.51, 5.65, 0.24], [10.41, 4.46, 9.87], [6.69, 10.12, 6.24], [0.84, 9.83, 8.91], [0.65, 9.18, 5.12], [4.06, 10.56, 10.68], [0.22, 6.46, 2.73], [1.34, 2.36, 9.33], [4.82, 1.94, 1.49], [0.55, 4.13, 4.92], [7.26, 10.38, 1.04], [3.71, 8.01, 5.89], [6.86, 7.51, 7.25], [7.28, 3.79, 9.12], [10.65, 0.23, 0.26], [9.24, 6.61, 5.07], [6.57, 0.38, 9.12], [2.99, 3.39, 0.14], [7.68, 7.27, 1.92], [10.12, 6.89, 8.06], [5.34, 8.32, 0.94], [10.61, 1.01, 3.77], [6.23, 4.79, 3.71], [3.83, 5.28, 5.39], [9.45, 9.39, 6.75], [2.95, 8.2, 3.15], [6.04, 4.39, 0.85], [4.39, 5.4, 8.35], [5.13, 10.41, 2.85], [2.07, 8.63, 0.39]], "Zn": [[0.15, 3.52, 8.31], [6.41, 0.9, 1.96], [6.85, 0.77, 5.15], [0.57, 1.03, 2.07], [0.15, 7.44, 4.35], [7.82, 5.27, 4.76], [5.1, 1.04, 8.06], [0.28, 9.38, 10.91], [6.19, 2.82, 10.48], [2.6, 9.23, 4.77], [10.62, 4.36, 3.03], [8.55, 4.51, 10.41], [8.75, 7.65, 9.3], [2.41, 3.89, 5.12], [3.57, 1.45, 0.04]]}}, "density": {"method": "The volume that VASP's r²SCAN+rVV10 gave after the learned potential's quench.", "known_error": "It was 4% from the measured density (root mean square) in 45 oxide glasses and dense films.", "g_per_cm3": 6.42}, "thermal_conductivity": {"method": "Calculated by the harmonic theory of Allen and Feldman, in r²SCAN+rVV10 without spin, by our plane-wave PAW DFT code. That relaxed the cell's atoms again at its volume, to 0.003 eV/Å, and found its force constants by perturbation theory, at 500 eV and Γ. They were interpolated to 4×4×4 wavevectors, with the long-ranged forces of the Born charges. A mode's diffusivity sums its couplings to the others by the heat flux, and we gave that sum's delta function a Gaussian's standard deviation of 0.93 meV, which is four spacings of the lower half of the modes. The modes have Bose–Einstein statistics, and the structure is frozen at every temperature. Anharmonicity, the long free paths of sound waves, any electrons' heat and a film's interfaces are left out.", "known_error": "It usually reads low, and it failed its check on films. For about 55 bulk oxide glasses at room temperature, it gave a median 0.8 of the measured value, and 0.65 to 1.1 for eight in ten. About a quarter of those were measured as diffusivities, which we multiplied by our own heat capacities. For 19 oxide and nitride films the median was 0.8 too, but that range was 0.5 to 1.6, and it predicted the changes between one laboratory's films no better than assuming none. In–Zn and In–Ga–Zn oxides read 0.45 to 0.75, and no oxide of Hf or Zr could be checked. Other temperatures are nearly unchecked, and the cold values can be much lower still, as Si₃N₄'s was at 100 K.", "at_300_k_w_per_m_k": 0.78, "along_x_y_and_z_at_300_k_w_per_m_k": [0.741, 0.824, 0.777], "by_temperature_w_per_m_k": {"100 K": 0.455, "150 K": 0.588, "200 K": 0.678, "250 K": 0.739, "300 K": 0.78, "400 K": 0.829, "500 K": 0.855, "600 K": 0.871}}, "dielectric_response": {"method": "Perturbation theory in r²SCAN+rVV10 by our DFT code, on a shifted 2×2×2 mesh, with the ions' part from the harmonic modes at Γ. One soft mode can dominate that part in a cell.", "known_error": "These weren't themselves checked against measurements. In 356 oxide cells both constants were a median 2% above those of a method in VASP, whose static constant erred by about 25% against measured oxides. That one was 1.6 to 1.8 times too high for five of nine films with much La or Zr, and only 0.4 to 0.6 of the four highest measured constants, those of Nb₂O₅, SrTa₂O₆, LaLuO₃ and a bismuth borate.", "electronic_dielectric_constant": 4.48, "static_dielectric_constant": 16.6, "mean_born_charges_e": {"In": 3.2, "O": -2.13, "Zn": 2.13}}, "run_times": ["r²SCAN+rVV10 relaxation, perturbation theory with a field and Allen–Feldman sums in our DFT code (100 atoms): 802 s on 16 vCPUs (AMD EPYC)."]}